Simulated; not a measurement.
{"formula": "Zn2Sn2As3N", "space_group": "C2", "property": "electric field gradients and quadrupole couplings", "method": {"name": "r²SCAN", "program": "dft", "known_error": "In our tests on 74 crystals, 83 quadrupole couplings of various elements lay typically 10% from the measured ones, and within 25% four times in five, though small ones can be far off."}, "notes": ["The gradients are for atoms at rest. Vzz is the tensor's principal value of largest size. A coupling is the size of eQVzz/h, for the isotope's tabulated quadrupole moment Q (Stone, IAEA, INDC(NDS)-0833, 2021). A site's number counts its element's sites in the structure's order.", "Spin–orbit coupling is left out, which can move the gradients at and beside Sn. In our tests it moved some heavy elements' by next to nothing, and Bi's in Bi₂Se₃ by over half."], "caution": "Some of these results are doubtful; see the notes after them.", "structure": {"cell": {"a": 12.356, "b": 5.621, "c": 5.576, "beta": 116.45}, "sites": [["Zn", "4c", 0.1066, 0, 0.8103], ["Sn", "4c", 0.1169, 0.4271, 0.3949], ["As", "2a", 0, 0.7284, 0], ["As", "4c", 0.2488, 0.7098, 0.7829], ["N", "2b", 0, 0.2142, 0.5]], "relaxed_in": "r²SCAN", "starting_structure": "a calculated one from the Open Quantum Materials Database"}, "values": {"sites": {"Zn": {"Vzz_1e21_V_per_m2": -4.77, "asymmetry": 0.42, "isotope": "67Zn", "quadrupole_coupling_size_MHz": 14.1, "highest_NQR_line_MHz": 4.08}, "Sn": {"Vzz_1e21_V_per_m2": -4.85, "asymmetry": 0.58}, "As1": {"Vzz_1e21_V_per_m2": -16.0, "asymmetry": 0.34, "Vzz_axis": "at 41° to its shortest bond (to Zn)", "isotope": "75As", "quadrupole_coupling_size_MHz": 120, "highest_NQR_line_MHz": 61.2}, "As2": {"Vzz_1e21_V_per_m2": -16.2, "asymmetry": 0.7, "Vzz_axis": "at 35° to its shortest bond (to Zn)", "isotope": "75As", "quadrupole_coupling_size_MHz": 122, "highest_NQR_line_MHz": 65.5}, "N": {"Vzz_1e21_V_per_m2": -3.03, "asymmetry": 0.92, "isotope": "14N", "quadrupole_coupling_size_MHz": 1.5, "highest_NQR_line_MHz": 1.47}}}, "ground_state": {"method": "r²SCAN", "program": "dft", "energy_above_hull_meV_per_atom": 92, "magnetic_order": "none"}, "notes_on_the_results": {"notes": ["By Löwdin's projections, As1's p orbital along the axis of Vzz holds 1.56 electrons, and the two across it 1.23 each on average; As2's p orbital along the axis of Vzz holds 1.59 electrons, and the two across it 1.21 each on average. These counts move charge from anions to cations, so they compare only between sites with like neighbours, and to about 0.03 electron. In our tests such counts followed large changes of a gradient, but not always those of about 10%.", "At Zn, Sn and N, a coarser mesh of k-points may change the gradient by up to a quarter, or by 0.04 × 10²¹ V/m² where it is small.", "Where the asymmetry is near 1, Vzz's sign and axis say little.", "The remaining notes are on the crystal's structure and ground state.", "The ground state's bands, in r²SCAN, touch or overlap only slightly, and that functional can close a real gap."]}, "run_times": {"this_property": ["r²SCAN single point with electric field gradients, 2 runs (8 atoms): 21 s (1,024 k-points) and 58 s (2,592 k-points) on 16 vCPUs (AMD EPYC).", "r²SCAN single point (8 atoms, 576 k-points): 16 s on 16 vCPUs (AMD EPYC).", "Together these used 25 vCPU-minutes."]}}